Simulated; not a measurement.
{"formula": "LaMgFe2O6", "space_group": "P1", "property": "orbital make-up of the electronic states", "method": {"name": "r²SCAN+U (U = 2.5 eV on Fe), with Löwdin's projections of the states", "program": "our DFT code", "known_error": "In our tests on eleven compounds of Cr to Ni, VASP's U, which acts on other orbitals than our DFT code's, gave the d states 1 to 9 points more of the valence edge, in one made the lowest empty state another band's, and moved the d states' centre up by up to 0.4 eV and the anion's p down by up to 0.6 in the five where those were compared, while another choice of orbitals often changes a share by 10 to 60% of itself."}, "notes": ["Our DFT code projects the states on free atoms' orbitals, made orthogonal by Löwdin's method, and our own script averages over energy, so counts and shares are approximate.", "A shell's centre is the mean energy of the middle 80% of its filled states, over all its element's atoms, and its marks are the means around their 10% and 90% points. Its count includes its share of the bonds, so a formally empty shell has one too.", "What a shell has below the lowest energy that is counted, as in the 2s bands of N, O and F, is left out, so its count can be short.", "Energies are from the valence-band top, and states are counted down to −12 eV. A shell may have gaps between its marks, so its centre is a mean and needn't be a level. Weight in a distant band can pull a mark far out, and the centre too.", "The U lowers the filled states of the shell that it acts on and raises the empty ones, so these figures depend on its size.", "The shares of the highest filled and the lowest empty state are means over any states that are degenerate with them. Those within 0.3 eV can differ, since a flatter band nearby can outweigh that state.", "The rest of the states lies in shells that aren't named, such as most elements' outer s, or in no orbital, as between the atoms. Most metals' empty p shells aren't projected on, so their neighbours' counts and shares take in part of that weight.", "The d shell of La is wide enough to take in part of the neighbours' states, so its weight in the filled states can be too high.", "The f shell of La is empty in the free atom, so its count is mixed in from other states, and its weight in the filled states depends much on the projection.", "The remaining notes are on the crystal's structure and ground state.", "In our tests on oxides, the gap in r²SCAN with a U missed measured ones by 0.5 eV on average, and was about as often too wide as too narrow.", "r²SCAN+U can choose the wrong magnetic order, or give one to a crystal that really has none."], "caution": "The crystal's structure or ground state is in some doubt; see the notes after the results.", "values": {"filled_shells": {"La 5d": {"electrons_per_atom": 1.2, "centre_eV": -3.31, "lower_mark_eV": -5.7, "upper_mark_eV": -1.5}, "La 4f": {"electrons_per_atom": 0.2, "centre_eV": -2.32, "lower_mark_eV": -4.9, "upper_mark_eV": -1.1}, "Fe 3d": {"electrons_per_atom": 5.6, "centre_eV": -5.84, "lower_mark_eV": -7.3, "upper_mark_eV": -2.0}, "O 2p": {"electrons_per_atom": 5.0, "centre_eV": -2.79, "lower_mark_eV": -5.6, "upper_mark_eV": -1.0}}, "shares_within_0.3_eV_of_the_valence_band_top_percent": {"O 2p": 75, "Fe 3d": 20, "La 5d": 1, "the rest": 4}, "shares_within_0.3_eV_of_the_conduction_band_bottom_percent": {"O 2p": 69, "Fe 3d": 25, "La 5d": 1, "the rest": 4}, "shares_of_the_highest_filled_state_percent": {"O 2p": 75, "Fe 3d": 20, "La 5d": 1, "the rest": 4}, "shares_of_the_lowest_empty_state_percent": {"O 2p": 70, "Fe 3d": 24, "La 5d": 2, "the rest": 4}, "other_spins_edge_below_the_valence_band_top_eV": 0.19, "other_spins_edge_above_the_conduction_band_bottom_eV": 0.87, "top_and_bottom_have_opposite_spins": false}, "structure": {"cell": {"a": 5.345, "b": 5.483, "c": 7.569, "alpha": 91.82, "beta": 90.18, "gamma": 90.01}, "sites": [["La", "1a", 0, 0, 0], ["La", "1a", 0.4946, 0.4888, 0.4847], ["Mg", "1a", 0.4995, 0.5832, 0.9498], ["Mg", "1a", 0.9931, 0.9052, 0.5359], ["Fe", "1a", 0.4957, 0.9939, 0.2465], ["Fe", "1a", 0.4985, 0.0125, 0.7381], ["Fe", "1a", 0.9943, 0.4931, 0.2384], ["Fe", "1a", 0.9977, 0.4759, 0.7475], ["O", "1a", 0.0568, 0.5314, 0.4872], ["O", "1a", 0.2084, 0.7891, 0.7717], ["O", "1a", 0.2416, 0.226, 0.2097], ["O", "1a", 0.2872, 0.7064, 0.1827], ["O", "1a", 0.3199, 0.3143, 0.7997], ["O", "1a", 0.379, 0.9976, 0.4859], ["O", "1a", 0.561, 0.9633, 0.0005], ["O", "1a", 0.7048, 0.7047, 0.7145], ["O", "1a", 0.731, 0.2493, 0.2775], ["O", "1a", 0.7722, 0.7891, 0.3058], ["O", "1a", 0.8178, 0.1737, 0.6863], ["O", "1a", 0.878, 0.4936, 0.9987]], "relaxed_in": "r²SCAN+U (U = 2.5 eV on Fe)", "starting_structure": "a calculated one from the Alexandria database"}, "ground_state": {"method": "r²SCAN+U", "program": "our DFT code", "energy_above_hull_meV_per_atom": 110, "magnetic_order": "ferrimagnetic"}, "notes_on_the_results": {"notes": ["The remaining notes are on the crystal's structure and ground state.", "The crystal's relaxation moved far from the starting structure.", "The crystal's relaxation began in space group Pmn2_1 with 20 atoms in the primitive cell, and didn't keep that symmetry.", "Against the structure on which the magnetic orders were first compared, the lowest one's relaxation strains the crystal by up to 1.6% and shifts atoms by up to 0.34 Å.", "The electrons with a U may settle in several states, and this is the lowest that a search found in this cell."]}, "run_times": {"this_property": ["Our DFT code, r²SCAN+U single point with density of states (20 atoms, 144 k-points, 880-point k-mesh for the density of states, spin-polarised): 7.8 min on 16 vCPUs (AMD EPYC)."]}}